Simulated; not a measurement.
{"formula": "TiNbNi14", "space_group": "P4/mmm", "property": "Bader charges", "method": {"name": "r²SCAN, with Bader's analysis of the density", "program": "our DFT code", "known_error": "In our tests on over 100 crystals, our DFT code's and VASP's mean charges of an element differed by 0.01 e in the median, and by about 0.3 e at most, in perchlorates, where our DFT code's match a calculation with all the electrons."}, "notes": ["Sites are numbered by element in the order of the structure's list, and are given only where an element's atoms differ by 0.05 e or more.", "A Bader charge is not an oxidation state: in a salt it's usually smaller, and in an alloy it also counts how the atoms share the space.", "Our own script averages the atoms' charges, and gives any maximum of the density on a bond between two like atoms of a non-metal or metalloid to those atoms.", "Electrons between the atoms, as in an electride, count as an atom's unless the density has a maximum there.", "The remaining notes are on the crystal's structure and ground state.", "r²SCAN can give a metal moments that are too large, or that the real one lacks, and can choose the wrong order."], "values": {"mean_charges_e": {"Ti": 1.47, "Nb": 1.26, "Ni": -0.2}, "charges_of_unlike_sites_e": {"Ni1": 0.0, "Ni2": 0.03, "Ni3": -0.02, "Ni4": -0.44, "Ni5": -0.23}, "mean_basin_volumes_Å3": {"Ti": 8.8, "Nb": 11.9, "Ni": 11.3}}, "structure": {"cell": {"a": 5.027, "c": 7.055}, "sites": [["Ti", "1a", 0, 0, 0], ["Nb", "1c", 0.5, 0.5, 0], ["Ni", "1b", 0, 0, 0.5], ["Ni", "1d", 0.5, 0.5, 0.5], ["Ni", "2e", 0, 0.5, 0.5], ["Ni", "2f", 0, 0.5, 0], ["Ni", "8r", 0.2484, 0.2484, 0.258]], "relaxed_in": "r²SCAN", "starting_structure": "a calculated one from the Alexandria database"}, "ground_state": {"method": "r²SCAN", "program": "our DFT code", "energy_above_hull_meV_per_atom": 40, "magnetic_order": "ferromagnetic"}, "run_times": {"this_property": ["Our DFT code, r²SCAN single point with Bader charges (16 atoms, 1,176 k-points, spin-polarised): 2.9 min on 16 vCPUs (Intel Xeon)."]}}